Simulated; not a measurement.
{"material": "Fm-3m MgO(100) on P-6m2 WC(10-10)", "what": "A dielectric film's permittivity, and the inverse capacitance of its ideal interface, calculated in r²SCAN+rVV10", "check_against_measurements": "The interface capacitance from this method failed its check against measurements, so it is only an ideal, abrupt interface's and shouldn't be taken for a real device's. On six measured capacitors it did worse than guessing, being about 60 m²/F too low for two of amorphous Al₂O₃, for which sapphire stood in, and from 7 too low to 9 too high for the others. The permittivities were far better than guessing, but also missed the bars that were set beforehand: the static one through a few crystals with soft modes, and the electronic one narrowly.", "cell": {"method": "Both lattices are from r²SCAN+rVV10 in VASP, and the electrode is strained to fit the film. This is the pair's smallest fit, whose faces needn't be those that would grow. The learned potential PET-MAD, with D3's dispersion, relaxed 32 placings and chose the endings and how the two lie. r²SCAN+rVV10 in our DFT code then relaxed the stack to 0.01 eV/Å, within any symmetry that it nearly had, and with the electrode's last 3 Å held where that potential left it. The DFT runs have no spin. It wasn't searched for unstable modes, and nothing tests whether the two would react.", "film": {"bulk_lattice_lengths_A": [4.185, 4.185, 4.185], "atoms": 22, "thickness_between_outer_atoms_A": 21.0, "plane_at_the_interface_before_relaxing": "1 Mg and 1 O"}, "electrode": {"bulk_lattice_lengths_A": [2.905, 2.905, 2.833], "atoms": 8, "thickness_between_outer_atoms_A": 7.9, "plane_at_the_interface_before_relaxing": "1 C", "strain_in_the_plane": "+4.5% and +1.9%"}, "shortest_distance_across": "2.26 Å, from the electrode's C to the film's Mg"}, "definitions": "The permittivity is along the film's normal. For a film of thickness t, 1/C per area is t/(ε ε₀) plus this one interface's inverse capacitance, and a capacitor's other interface adds its own. t counts from where the film would begin if all its atoms had the density of its middle, and each Å by which that plane is moved into the film adds 11.29/ε m²/F. A negative value only means that the film acts thinner than t. The added oxide thickness is the same quantity in Å of SiO₂. The electrode's imperfect screening is included. A small part of that, the Fermi level's rise within its bands, was worked out from its levels outside the program. Here t counts from 1.21 Å above the electrode's highest atom. Our DFT code's own output counts t from the input's dielectric_boundary, midway between the two sides, and lacks that small part, so it prints another value.", "with_relaxed_ions": {"method": "r²SCAN+rVV10, on 9×9 k-points with 0.15 eV of Gaussian smearing. A charged sheet over the film draws in 3×10¹² electrons per cm², and the values come from a straight line through the potential's change in the film. The ions relax in its field, at 0 K, with the film free along its normal and in shear but clamped in its plane. Constant forces cancel those that the first relaxation left.", "program": "Our DFT code (PAW, 500 eV)", "known_error": "The permittivity was a median of 4% from measurements at room temperature, on 39 crystals, but four of the five measured above 30 came out 18 to 110% too high. The inverse capacitance failed its check, and in trials on about 40 stacks a thicker film, a tighter relaxation or an electrode's finer k-mesh moved it by up to 0.8 m²/F, but for one that then fell into another structure.", "errors_from_the_lines_bend_and_any_leak_alone": {"permittivity": 0.008, "inverse_capacitance_m2_per_F": 0.01}, "static_permittivity": 9.8, "inverse_interface_capacitance_m2_per_F": -2.6, "added_oxide_thickness_A": -0.9}, "with_frozen_ions": {"method": "r²SCAN+rVV10, on 9×9 k-points with 0.15 eV of Gaussian smearing. A charged sheet over the film draws in 3×10¹² electrons per cm², and the values come from a straight line through the potential's change in the film. The ions are frozen.", "program": "Our DFT code (PAW, 500 eV)", "known_error": "The permittivity was 5% too high on average, against 36 measured crystals. This inverse capacitance wasn't compared with measurements. A k-mesh twice as fine moved it by up to 0.3 m²/F on ten electrodes. VASP repeated it within 0.5 on five of the six stacks that had a value in both codes.", "errors_from_the_lines_bend_and_any_leak_alone": {"permittivity": 0.002, "inverse_capacitance_m2_per_F": 0.02}, "electronic_permittivity": 3.02, "inverse_interface_capacitance_m2_per_F": -1.4, "added_oxide_thickness_A": -0.5}, "bulk_crystal": {"method": "The dielectric response of the film's bulk crystal in r²SCAN+rVV10, along the film's normal, at 0 K and in a fixed cell", "program": "our DFT code", "known_error": "Against measurements, the electronic value was 5% too high on average (41 crystals). The static one was a median of 5% off (43), but up to 60% too high where a mode is soft, and over three times too high in rutile.", "pressure_at_this_lattice_GPa": 1.3, "static_permittivity": 9.38, "electronic_permittivity": 3.01}, "structure": {"about": "As relaxed above. The first 22 atoms are the film's.", "cell_in_the_plane_A": [[2.959, 0.0], [0.0, 2.959]], "symbols": "Mg O Mg O Mg O Mg O Mg O Mg O Mg O Mg O Mg O Mg O Mg O W C W C W C W C", "positions_A": "2.96 2.97 37.15; 1.48 1.49 37.19; 1.48 1.49 35.07; 2.96 2.97 35.06; 2.96 2.97 32.96; 1.48 1.49 32.96; 1.48 1.49 30.86; 0.00 0.01 30.86; 2.96 2.97 28.76; 1.48 1.49 28.76; 1.48 1.49 26.66; 0.00 2.97 26.66; 0.00 0.01 24.56; 1.48 1.49 24.56; 1.48 1.49 22.46; 2.96 0.01 22.46; 0.00 2.97 20.36; 1.48 1.49 20.36; 1.48 1.49 18.26; 0.00 2.97 18.26; 0.00 0.01 16.16; 1.48 1.49 16.14; 2.96 1.49 6.00; 1.48 0.01 6.66; 1.48 1.49 8.36; 2.96 0.01 9.19; 2.96 1.49 10.85; 1.48 0.01 11.64; 1.48 1.49 13.38; 2.96 0.01 13.89"}, "run_times": ["structure search with the learned potential PET-MAD and D3 (30 atoms): 72 s on 16 vCPUs (AMD EPYC).", "r²SCAN+rVV10 relaxation of the stack in our DFT code (30 atoms): 45 s on 16 vCPUs (AMD EPYC).", "r²SCAN+rVV10 gating of the stack with frozen ions in our DFT code (30 atoms): 64 s on 16 vCPUs (AMD EPYC).", "r²SCAN+rVV10 gating of the stack with relaxed ions in our DFT code (30 atoms): 141 s on 16 vCPUs (AMD EPYC).", "r²SCAN+rVV10 dielectric response of the bulk crystal in our DFT code (2 atoms): 12 s on 16 vCPUs (AMD EPYC)."]}